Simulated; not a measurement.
{"formula": "TiPd4Zn3", "space_group": "I4/mmm", "property": "electric field gradients and quadrupole couplings", "method": {"name": "r²SCAN", "program": "our DFT code", "known_error": "In our tests on 74 crystals, 83 quadrupole couplings of various elements lay typically 10% from the measured ones, and within 25% four times in five, though small ones can be far off."}, "notes": ["The gradients are for atoms at rest. Vzz is the tensor's principal value of largest size. A coupling is the size of eQVzz/h, for the isotope's tabulated quadrupole moment Q (Stone, IAEA, INDC(NDS)-0833, 2021). A site's number counts its element's sites in the structure's order.", "The gradient at Pd is what is left of large parts that cancel. In our repeats of gradients over 0.3 × 10²¹ V/m² that passed our other checks, our DFT code's and VASP's sizes differed by over a quarter at 3 of 36 sites of Pd and 12 of 55 of Pt."], "caution": "Some of these results are doubtful; see the notes after them.", "values": {"sites": {"Ti": {"Vzz_1e21_V_per_m2": -0.09, "asymmetry": 0.0, "isotope": "49Ti", "quadrupole_coupling_size_MHz": 0.52, "highest_NQR_line_MHz": 0.111}, "Pd": {"Vzz_1e21_V_per_m2": -2.27, "asymmetry": 0.83, "isotope": "105Pd", "quadrupole_coupling_size_MHz": 36.2, "highest_NQR_line_MHz": 9.83}, "Zn1": {"Vzz_1e21_V_per_m2": -0.99, "asymmetry": 0.0, "Vzz_axis": "along c", "isotope": "67Zn", "quadrupole_coupling_size_MHz": 2.93, "highest_NQR_line_MHz": 0.879}, "Zn2": {"Vzz_1e21_V_per_m2": -1.69, "asymmetry": 0.0, "Vzz_axis": "along c", "isotope": "67Zn", "quadrupole_coupling_size_MHz": 4.99, "highest_NQR_line_MHz": 1.5}}}, "structure": {"cell": {"a": 4.022, "c": 14.112}, "sites": [["Ti", "2a", 0, 0, 0], ["Pd", "8g", 0, 0.5, 0.1249], ["Zn", "2b", 0, 0, 0.5], ["Zn", "4e", 0, 0, 0.252]], "relaxed_in": "r²SCAN", "starting_structure": "a calculated one from the Alexandria database"}, "ground_state": {"method": "r²SCAN", "program": "our DFT code", "energy_above_hull_meV_per_atom": 7, "magnetic_order": "none"}, "notes_on_the_results": {"notes": ["At Ti and Pd, a coarser mesh of k-points may change the gradient by up to a quarter, or by 0.04 × 10²¹ V/m² where it is small.", "Where the asymmetry is near 1, Vzz's sign and axis say little."]}, "run_times": {"this_property": ["Our DFT code, r²SCAN single point with electric field gradients (8 atoms, 3,200 k-points): 17 s on 16 vCPUs (AMD EPYC).", "Our DFT code, r²SCAN single point with electric field gradients (8 atoms, 1,728 k-points): 30 s on 4 vCPUs (AMD EPYC).", "Together these used 6.5 vCPU-minutes."]}}